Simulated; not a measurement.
{"formula": "Na2PuSbTe4", "space_group": "P2/m", "property": "magnetic ground state among collinear orders", "method": {"name": "r²SCAN+rVV10", "program": "dft", "known_error": "On compounds of Ce, Yb and the actinides in our tests, it told rightly whether a magnet has a net moment or is an antiferromagnet in 29 of 41, and gave moments to 30 of 43 that have no magnetic order."}, "notes": ["The moments are spins alone, and a site's is that within a sphere whose radius is about 0.4 of its atom's shortest bond.", "A label such as Te1 counts that element's sites, in the structure's order.", "The values with spin–orbit coupling rest on a further run, with no atom moved and the spins started along c. All the others leave it out. A small change in an actinide's spin doesn't show that the coupling matters little.", "A partly filled 5f shell has several states in r²SCAN, and a calculation can end in one that is up to 0.1 eV per atom above the lowest, with another gap and another ranking of the magnetic orders.", "The moments on plutonium are the spins alone, without the orbital moment, which opposes the spin and is usually as large or larger. The real moments on plutonium, and their order, may be quite different, or they may vanish. With five 5f electrons plutonium's real moment is about 1 μB at most, and with six it is zero, so a larger spin here doesn't mean a larger real moment.", "With moments on an open 5f shell, the gap in r²SCAN+rVV10 was typically one to two thirds of HSE06's in our tests, both without spin–orbit coupling, which may narrow them."], "caution": "Some of these results are doubtful; see the notes after them.", "structure": {"cell": {"a": 7.734, "b": 4.472, "c": 7.815, "beta": 109.41}, "sites": [["Na", "1a", 0, 0, 0], ["Na", "1e", 0.5, 0.5, 0], ["Pu", "1f", 0, 0.5, 0.5], ["Sb", "1g", 0.5, 0, 0.5], ["Te", "2m", 0.2512, 0, 0.7379], ["Te", "2n", 0.2593, 0.5, 0.2649]], "relaxed_in": "r²SCAN+rVV10", "starting_structure": "a calculated one from the Alexandria database"}, "values": {"magnetic_order": "antiferromagnetic", "kind_of_order_is_decided_in_this_method": true, "net_moment_μB_per_formula_unit": 0.0, "site_moments_μB": {"Pu": [4.95, -4.95], "Te1": [0.05, -0.05], "Te2": [0.03, -0.03]}, "with_spin_orbit": {"sizes_of_spin_moments_μB": {"Pu": 4.77}}, "without_it_on_the_same_k_points": {"sizes_of_spin_moments_μB": {"Pu": 4.96}}, "list_of_orders": [{"order": "the ground state's order (spins opposed in none of the Pu–Pu pairs at 4.47 Å, all at 7.73 Å and none at 7.82 Å)", "energy_meV_per_magnetic_atom": -2.6}, {"order": "spins opposed in none of the Pu–Pu pairs at 4.47 Å, all at 7.73 Å and half at 7.82 Å", "energy_meV_per_magnetic_atom": -2.5}, {"order": "spins opposed in none of the Pu–Pu pairs at 4.47 Å, all at 7.73 Å and all at 7.82 Å", "energy_meV_per_magnetic_atom": -2.4}, {"order": "spins opposed in none of the Pu–Pu pairs at 4.47 Å, half at 7.73 Å and half at 7.82 Å", "energy_meV_per_magnetic_atom": -1.8}, {"order": "parallel spins", "energy_meV_per_magnetic_atom": 0}, {"order": "spins opposed in all of the Pu–Pu pairs at 4.47 Å, all at 7.73 Å and all at 7.82 Å", "energy_meV_per_magnetic_atom": 9.0}]}, "ground_state": {"method": "r²SCAN+rVV10", "program": "dft", "energy_above_hull_meV_per_atom": 8}, "notes_on_the_results": {"notes": ["By their coarse meshes of k-points, the list's energies can be several meV off.", "Spins are parallel out to 4.47 Å, and opposed in all of the Pu–Pu pairs at 7.73 Å and in none at 7.82 Å. The spins form alternating (100) layers, 7.3 Å apart.", "This is the lowest state found from 12 collinear starts. The list's distances and energies, per Pu, are from rougher runs with fewer k-points, on the structure relaxed from parallel spins. With the full k-points, and relaxed only where that promised a gain, this state lies 2.6 meV per Pu below parallel spins. Relaxing this order promised next to no gain, so its structure is the one to which the parallel start relaxed. The list leaves out further states, from −1.7 up."]}}